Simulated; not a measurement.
{"material": "amorphous Hf₃₉La₂₆Al₂₄Ta₁₁ oxide", "family": "amorphous high-κ oxides", "design": {"base": "Hf", "second": "Al", "second_percent": 24, "third": "Ta", "third_percent": 11, "fourth": "La", "fourth_percent": 26, "nitrogen": 0}, "nominal_atomic_percent": {"Al": 8.56, "Hf": 13.9, "La": 9.27, "O": 64.35, "Ta": 3.92}, "method": "One cell of this glass, which learned potentials quenched from the melt and DFT then relaxed. One cell's values scatter about the glass's. Springs kept the hot anions from pairing. So fast a quench leaves more disorder than a real glass has, and the composition may really crystallise or unmix. VASP then calculated the cells in r²SCAN+rVV10 at one k-point, without spin. A learned potential proposes how the ions follow a strain or a field, and directions in which it slides are pinned. That can leave one cell's modulus a fifth too high. The moduli are Voigt's averages, an upper bound. Neighbours are counted within 1.32 times the cation's usual distance to its three nearest anions, and their means are over the cations. The mean bond length averages each kind of bond's median. The formation energy is from the elements' crystals and molecules, with no correction. The electrons' responses are plain r²SCAN's. The spectrum is of independent electrons on a finer mesh, with the empty bands raised by HSE06's shift. Tauc's line is fitted where α is 30,000 to 200,000 per cm, and no gap is given where it ends well below the cells' lowest transitions. The index is at 633 nm, from ε∞ in a finite field, with that spectrum's dispersion.", "check_against_measurements": {"summary": "Against measurements on dense films and bulk glasses of oxides and oxynitrides, this method's mean error, and its root-mean-square error in a change, were: density 1% low and 5% (45 cases); Young's modulus 18% low and 21% (29 cases); index 1% high and 3% (34 cases); dielectric constant κ 3% low and 37% (76 cases); Tauc gap 13% low and 23% (31 cases, and 1 with no value). Over amorphous materials of all sorts, they were 1% high and 2% for 50 bond lengths, and 1% high and 13% for 53 coordination numbers. No formation energy or thermal conductivity was compared.", "properties": {"density": {"bar": "met", "least_change_taken_as_resolved": "12%"}, "Young's modulus": {"bar": "missed, with an error in a change of 21% (23% among films), against a bar of 11% and 64% for predicting no change", "least_change_taken_as_resolved": "26%"}, "refractive index": {"bar": "missed, with an error in a change of 4.1% among films, against a bar of 3.5% and 19% for predicting no change", "least_change_taken_as_resolved": "7%"}, "dielectric constant κ": {"bar": "missed, with an error in a change of 37% (45% among films), against a bar of 15% and 90% for predicting no change", "least_change_taken_as_resolved": "57%"}, "Tauc gap": {"bar": "missed, with an error in a change of 23%, against a bar of 9% and 39% for predicting no change", "least_change_taken_as_resolved": "26%"}, "mean bond length": {"bar": "missed, with an error in a change of 2.7% among films, against a bar of 2% and 22% for predicting no change", "least_change_taken_as_resolved": "4%"}, "mean coordination number": {"bar": "missed, with an error in a change of 13% (15% among films), against a bar of 10% and 69% for predicting no change", "least_change_taken_as_resolved": "17%"}}}, "atoms_in_the_cell": {"Al": 9, "Hf": 14, "La": 9, "O": 65, "Ta": 4}, "density_g_per_cm3": 7.047, "youngs_modulus_gpa": 111.065, "mean_coordination": 5.833, "mean_bond_length_angstrom": 2.15, "formation_energy_ev_per_atom": -3.542, "static_dielectric_constant": 17.961, "refractive_index": 1.986, "tauc_gap_ev": 5.193, "bulk_modulus_gpa": 105.805, "shear_modulus_gpa": 41.91, "electronic_dielectric_constant": 3.833, "hse06_gap_between_levels_at_gamma_ev": 4.802, "failures": [], "structure_from_the_learned_potential": {"cubic_cell_side_angstrom": 11.123, "positions_angstrom": {"Al": [[9.543, 9.051, 9.519], [1.764, 5.282, 5.916], [10.616, 6.644, 10.582], [2.629, 8.355, 5.551], [9.288, 9.975, 3.099], [10.257, 0.42, 0.117], [0.318, 7.298, 7.672], [4.427, 7.343, 3.519], [1.264, 9.875, 7.865]], "Hf": [[8.62, 5.994, 7.631], [4.086, 3.99, 10.714], [1.828, 1.439, 9.699], [9.979, 4.506, 4.291], [6.689, 4.447, 2.445], [7.522, 11.028, 8.889], [6.735, 1.687, 4.122], [0.139, 3.663, 7.826], [3.94, 4.486, 3.668], [11.078, 7.976, 4.535], [2.682, 6.68, 0.85], [10.068, 0.402, 5.828], [8.22, 2.954, 6.801], [9.494, 1.802, 2.654]], "La": [[7.759, 9.039, 5.97], [1.75, 9.827, 1.904], [4.301, 9.811, 9.907], [1.8, 1.759, 5.238], [5.075, 6.149, 7.137], [5.211, 2.708, 8.058], [8.82, 7.108, 1.915], [8.162, 3.633, 10.437], [6.064, 10.102, 1.932]], "O": [[3.975, 1.579, 6.164], [10.269, 5.064, 0.229], [3.622, 0.157, 0.832], [0.778, 0.112, 10.877], [7.865, 8.894, 3.011], [6.576, 1.877, 6.105], [7.51, 6.022, 9.38], [6.314, 10.822, 10.457], [3.417, 4.755, 5.602], [9.97, 2.155, 0.551], [11.093, 8.957, 8.671], [7.623, 2.626, 2.166], [4.464, 8.858, 2.735], [9.302, 4.054, 8.454], [5.665, 10.724, 7.797], [5.22, 1.159, 2.792], [10.509, 6.287, 3.643], [7.197, 6.984, 6.631], [0.635, 3.984, 5.474], [6.609, 8.164, 0.461], [2.43, 10.816, 8.782], [3.415, 9.946, 6.029], [2.716, 2.975, 3.455], [10.78, 3.521, 2.536], [8.215, 0.356, 3.538], [8.295, 5.132, 3.281], [3.053, 6.305, 2.804], [10.826, 1.156, 4.107], [9.216, 4.77, 6.118], [4.164, 4.659, 8.749], [5.207, 7.623, 9.131], [10.185, 2.189, 6.862], [4.499, 5.985, 0.11], [2.032, 4.752, 0.315], [10.307, 6.516, 8.854], [5.695, 3.512, 4.037], [6.84, 4.382, 7.305], [3.627, 2.16, 9.912], [8.129, 9.06, 8.464], [10.122, 7.426, 6.418], [10.56, 8.732, 2.665], [5.506, 5.964, 3.239], [0.435, 3.091, 9.871], [9.267, 10.792, 10.022], [1.838, 2.273, 0.888], [5.934, 3.458, 10.348], [4.197, 7.525, 5.263], [0.867, 7.181, 0.359], [7.598, 1.938, 8.626], [7.16, 5.476, 0.776], [2.497, 0.506, 3.2], [8.42, 11.123, 6.852], [0.606, 10.917, 6.617], [4.427, 3.572, 1.647], [1.642, 9.048, 4.203], [1.547, 6.835, 5.222], [8.648, 2.705, 4.606], [1.825, 8.302, 7.218], [3.148, 8.535, 0.343], [6.023, 10.711, 4.767], [1.609, 2.308, 7.81], [9.482, 7.964, 10.907], [9.77, 9.681, 4.864], [1.103, 5.518, 7.551], [9.864, 11.064, 1.756]], "Ta": [[0.455, 3.615, 0.665], [3.495, 1.609, 2.056], [4.829, 11.069, 6.145], [6.17, 6.76, 10.527]]}}, "structure_relaxed_by_dft": {"cubic_cell_side_angstrom": 11.069, "positions_angstrom": {"Al": [[9.508, 9.008, 9.462], [1.773, 5.25, 5.905], [10.631, 6.673, 10.61], [2.641, 8.333, 5.508], [9.22, 9.921, 3.111], [10.16, 0.421, 0.114], [0.393, 7.262, 7.679], [4.444, 7.281, 3.509], [1.242, 9.865, 7.79]], "Hf": [[8.68, 6.069, 7.582], [4.049, 3.989, 10.673], [1.816, 1.435, 9.694], [9.918, 4.491, 4.268], [6.621, 4.366, 2.373], [7.481, 10.945, 8.804], [6.698, 1.655, 4.096], [0.158, 3.629, 7.776], [3.944, 4.435, 3.691], [11.034, 7.949, 4.525], [2.702, 6.645, 0.911], [9.918, 0.422, 5.743], [8.145, 2.982, 6.748], [9.452, 1.794, 2.647]], "La": [[7.63, 8.994, 5.83], [1.699, 9.738, 1.828], [4.256, 9.744, 9.814], [1.771, 1.682, 5.223], [5.079, 6.111, 7.119], [5.162, 2.679, 8.037], [8.749, 7.061, 1.923], [8.144, 3.644, 10.325], [6.004, 10.05, 1.869]], "O": [[3.952, 1.623, 6.102], [10.237, 5.081, 0.274], [3.601, 0.146, 0.782], [0.753, 0.111, 10.899], [7.783, 8.845, 3.064], [6.531, 1.825, 6.074], [7.51, 6.011, 9.298], [6.277, 10.751, 10.388], [3.428, 4.726, 5.62], [9.93, 2.162, 0.554], [0.006, 8.928, 8.649], [7.566, 2.535, 2.176], [4.421, 8.738, 2.623], [9.267, 4.102, 8.354], [5.611, 10.644, 7.738], [5.2, 1.144, 2.745], [10.429, 6.278, 3.642], [7.192, 6.952, 6.567], [0.618, 3.962, 5.487], [6.623, 8.127, 0.459], [2.39, 10.79, 8.737], [3.331, 9.978, 5.951], [2.706, 2.942, 3.443], [10.758, 3.496, 2.532], [8.265, 0.341, 3.699], [8.274, 5.027, 3.182], [3.068, 6.221, 2.853], [10.807, 1.11, 4.036], [9.081, 4.798, 6.04], [4.126, 4.66, 8.743], [5.177, 7.582, 9.084], [10.108, 2.175, 6.832], [4.504, 5.967, 0.141], [2.017, 4.779, 0.297], [10.345, 6.507, 8.887], [5.707, 3.481, 4.038], [6.707, 4.319, 7.267], [3.623, 2.152, 9.868], [8.101, 8.971, 8.406], [10.127, 7.347, 6.439], [10.494, 8.727, 2.662], [5.53, 5.912, 3.233], [0.401, 3.076, 9.828], [9.229, 10.758, 9.918], [1.879, 2.298, 0.848], [5.918, 3.48, 10.333], [4.237, 7.548, 5.244], [0.846, 7.192, 0.587], [7.567, 1.928, 8.572], [7.151, 5.449, 0.748], [2.477, 0.467, 3.161], [8.31, 11.032, 6.795], [0.525, 10.877, 6.555], [4.443, 3.562, 1.663], [1.653, 8.983, 4.143], [1.567, 6.802, 5.215], [8.64, 2.675, 4.597], [1.86, 8.291, 7.185], [3.094, 8.472, 0.259], [5.953, 10.654, 4.68], [1.612, 2.272, 7.788], [9.46, 7.964, 10.882], [9.716, 9.584, 4.877], [1.139, 5.49, 7.544], [9.624, 11.001, 1.705]], "Ta": [[0.435, 3.621, 0.666], [3.462, 1.588, 2.033], [4.791, 11.048, 6.084], [6.173, 6.718, 10.471]]}}, "run_times": ["melt and quench on the learned potential PET-MAD-S 1.6, 6 runs (101 atoms): 4,289 to 8,013 s each on 4 vCPUs (AMD EPYC, Intel Xeon).", "r²SCAN+rVV10 relaxation in VASP, 6 runs (101 atoms): 642 to 8,256 s each on 16 vCPUs (AMD EPYC, Intel Xeon).", "r²SCAN response to a field in VASP, 4 runs (101 atoms): 1,807 to 3,430 s each on 16 vCPUs (AMD EPYC).", "r²SCAN+rVV10 force constants in VASP, 4 runs (101 atoms): 665 to 1,627 s each on 16 vCPUs (AMD EPYC, Intel Xeon).", "r²SCAN+rVV10 elastic constants in VASP, 6 runs (101 atoms): 1,183 to 2,540 s each on 16 vCPUs (AMD EPYC, Intel Xeon).", "HSE06 levels in VASP, 4 runs (101 atoms): 263 to 385 s each on 16 vCPUs (AMD EPYC, Intel Xeon).", "r²SCAN optical spectrum in VASP, 4 runs (101 atoms): 760 to 1,171 s each on 16 vCPUs (AMD EPYC, Intel Xeon).", "r²SCAN response to a field in VASP (again, by damped steps, as the Born charges had missed their sum rule) (101 atoms): 2,490 s on 16 vCPUs (AMD EPYC)."]}